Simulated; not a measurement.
{"formula": "MoMnGaC", "space_group": "P-6m2", "property": "optical response and colour of a metal", "method": {"name": "r²SCAN", "program": "dft", "known_error": "In our tests on 21 metals, its reflectance near 633 nm missed the measured one by 4 percentage points in the median, but by 19 to 28 in copper, TiN and AuAl₂, and in an earlier test by 38 in VN."}, "notes": ["The spectrum is that of independent particles, without local fields or spin–orbit coupling. The free electrons' damping isn't calculated, but taken as 0.1 eV. The transitions between bands are smeared by 0.1 eV, and their lifetimes, which would smooth peaks and dips, are left out.", "A reflectance is a flat surface's at normal incidence, and the colour is that of its mirror reflection in daylight. They and ε are means over polarisations. The film is free-standing and has that mean ε, and the sunlight is AM1.5G. The sphere is far smaller than the wavelength, and a value for a range is a mean over photon energy. The dip is the lowest clear local minimum from 390 to 750 nm, and its place is only rough.", "These are the figures of the magnetic order that is given, and can change much with that order. The plasma energy and colour can be far off if the moments are false.", "The lowest plasmon is taken as the first energy at which ε₁ rises through zero with an ε₂ under 2, or under 5 if that zero is sharp. The strongest peak of energy loss can lie far higher. Over 8 eV ε₁ often grazes zero, so the plasmon can be many eV wide, and another zero could have counted. Its energy hasn't been tested against measurement.", "The remaining notes are on the crystal's structure and ground state.", "r²SCAN can give a metal moments that are too large, or that the real one lacks, and can choose the wrong order."], "structure": {"cell": {"a": 2.981, "c": 12.835}, "sites": [["Mo", "2g", 0, 0, 0.3323], ["Mn", "2h", "1/3", "2/3", 0.1577], ["Ga", "1a", 0, 0, 0], ["Ga", "1d", "1/3", "2/3", 0.5], ["C", "2i", "2/3", "1/3", 0.2366]], "relaxed_in": "r²SCAN", "starting_structure": "a calculated one from the Open Quantum Materials Database"}, "values": {"unscreened_plasma_energy_of_free_electrons_eV": 2.84, "least_unscreened_plasma_energy_over_polarisations_eV": 2.27, "polarisation_of_plasmon_and_onset": "across c", "lowest_plasmon_eV": 20.29, "interband_onset_eV": null, "reflectance_percent": {"450 nm": 47, "550 nm": 45, "633 nm": 52, "650 nm": 53}, "permittivity_at_633_nm": {"ε1": 2.0, "ε2": 19}, "dip_in_reflectance": {"wavelength_nm": 530, "reflectance_percent": 44}, "interband_ε2": {"0.5 eV": 54, "0.75 eV": 42, "1 eV": 45, "1.25 eV": 34, "1.5 eV": 26, "2 eV": 18, "3 eV": 19, "5 eV": 14}, "colour_CIELAB": {"L*": 74, "a*": 5, "b*": 0, "C*": 5}, "sunlight_absorbed_by_an_opaque_piece_percent": 45, "daylight_through_a_10_nm_film_percent": 28, "width_of_hyperbolic_range_eV": 0.0, "absorption_of_a_small_sphere_in_water_um2_per_um3": {"400 to 700 nm": 11, "700 to 1350 nm": 4.6}, "mean_interband_ε2_from_800_to_2500_nm": 39}, "ground_state": {"method": "r²SCAN", "program": "dft", "energy_above_hull_meV_per_atom": 65, "magnetic_order": "antiferromagnetic"}, "notes_on_the_results": {"notes": ["The free electrons' plasma energy is 2.84 eV (3.1 across c and 2.3 along c). The plasmon is given for light polarised across c, where the crystal conducts best. That polarisation's ε₁ first rises through zero at 0.49 eV, but with an ε₂ of 60 that is too damped to count as a plasmon. The lowest zero that is sharp, or has little loss, is the plasmon at 20.29 eV.", "Up to 8 eV, the mean ε₂ of the transitions between bands has a local peak of 20 at 3.1 eV. For light polarised across c, the ε₂ of the transitions between bands is already over 1 at 0.3 eV, the lowest energy that is looked at, so no onset is given. A clear window, in which it stays under 1 just above the plasmon, is looked for only where the plasmon lies under 5 eV.", "At 633 nm, by axis, ε is −1.0 + 21i across c and 8.1 + 15i along c. Depending on the polarisation, it reflects 56% across c and 44% along c, a contrast of 12 points.", "Between 0.5 and 5 eV, a small sphere of it in water absorbs with its most prominent peak at 2.24 eV, where its cross-section for each volume is 13 μm² per μm³ and ε is 1.6 + 14i for the polarisation that absorbs most. By 5 eV that cross-section has risen further, to 36. The sphere's plasmon needs ε₁ near −3.5 and a small ε₂.", "From 3.81 eV to 4.58 eV, ε₁ is negative for one polarisation and positive for another, and that is the widest of several such stretches. But to count as hyperbolic it has to be larger in size than ε₂ in both, and no such range is 0.05 eV wide. Within that stretch it comes nearest at 3.92 eV, where ε is −2.2 + 16i across c and 2.6 + 12i along c."]}, "run_times": {"this_property": ["r²SCAN single point with independent-particle optics (8 atoms, 1,156 k-points, 100 bands, k·p interpolation between the k-points, spin-polarised): 52 s on 16 vCPUs (AMD EPYC)."]}}